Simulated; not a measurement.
{"material": "amorphous SiO₂/largely crystalline HfO₂ with an oxide layer of 75% B and 25% P", "family": "dipole layers between amorphous silica and largely crystalline hafnia", "design": {"dopant": "P", "codopant": "B", "share": 75}, "added_cations_1e14_per_cm2": {"B": 5.44, "P": 1.81}, "method": "Learned potentials made this structure. NEP89 quenched the two films, and PET-MAD relaxed them, and then, with every mass set to 25 u, melted the middle of the stack at 5000 K, held it at 3200 K for 4.5 ps, cooled it to 1400 K in 9 ps and then to 100 K, and relaxed it. r²SCAN at 500 eV (PAW, Γ point, dipole correction) then relaxed it for up to 12 steps, towards 0.12 eV/Å. Atoms tagged 0 stayed where the potentials put them, and those tagged 2 moved as one body. The undoped stacks' and crystalline oxides' values were calculated beforehand in the DFT code, with the same PAW files. A threshold shift is the vacuum step of a blank, which is the same stack with a layer of HfO₂, less this stack's. In trials with P alone, no chain of bonds joined the silica to the hafnia in 3 of 16 cells. The shift of such a cell is that of two separate faces with the oxide between them, and not of a bonded gate stack.", "check_against_measurements": "This method missed its check: for six elements, differences between mean shifts were 0.32 V off, where 0.25 was allowed and predicting no change gives 0.44. That supports a large change's direction, and not its size. The other quantities are unchecked. No measured shift was compared for B. No measured shift was compared for P.", "limits": "There is no silicon channel, gate metal or fixed charge, and the layer was put at the interface by hand. The potentials have no explicit long-range electrostatics. PET-MAD's energies favour large dipoles more than r²SCAN's do, so it probably exaggerates differences between layers. The slab's free faces can set its gap. The melt's height is fixed by an assumed volume for each oxide, which the added thickness mostly repeats.", "note": "This is one small glass. Its step scatters from glass to glass by 0.6 to 1.2 V, depending on the layer, so only the mean of many is a prediction. A state's shares are as the DFT code divides it among the atoms, and another division would give other shares.", "zero_of_the_shifts": "The blank only adds HfO₂ to HfO₂, which should shift nothing, yet its vacuum step lies 0.26 ± 0.05 V from that of the stack with no layer, for an unknown cause. So the zero of these shifts is unsure by about that much, and those from the blank were mostly more negative than the measured ones.", "threshold_shift_of_all_cells_V": {"mean": -0.31, "standard_error": 0.099, "cells": 124, "mean_from_the_stack_with_no_layer": -0.061}, "r2SCAN": {"vacuum_step_hafnia_less_silica_eV": 0.174, "slab_gap_eV": 3.373, "highest_filled_state_shares": {"O": 0.96, "Si": 0.0, "Hf": 0.04, "B": 0.0, "P": 0.0}, "lowest_empty_state_shares": {"O": 0.37, "Si": 0.01, "Hf": 0.61, "B": 0.01, "P": 0.0}, "threshold_shift_V": -0.948, "largest_force_left_eV_per_angstrom": 0.222, "dopants": {"B": {"effective_coordination_number": 2.97, "oxygen_bond_angstrom": 1.374, "share_of_its_oxygens_on_Si": 0.24, "share_of_its_oxygens_on_Hf": 0.65}, "P": {"effective_coordination_number": 3.95, "oxygen_bond_angstrom": 1.534, "share_of_its_oxygens_on_Si": 0.5, "share_of_its_oxygens_on_Hf": 0.38}}, "Si_O_Si_bridges": 41, "oxygens_on_one_Si": 15, "O_O_bonds": 0}, "structure_from_the_learned_potentials": {"cell_angstrom": [10.5, 10.5, 29.0], "elements": "O O O O O O Si O O O O Si O Si O O O O O O Si Si O O O Si O O Si Si O O Si O O O Si Si O O O Si O Si O Si O O O O O Si Si Si O O Si Si O Si O Si O Si O O O Si O O O Si O O O Hf O O O Hf Hf Hf O O O Hf Hf O O O O O O O O O O O Hf O O Hf O Hf O Hf O O Hf Hf O O Hf O O Hf Hf Hf O O O O O Hf Hf Hf O O O O O O Hf O O O Hf Hf O O Hf Hf O O O B B B O O O O O O O B B O O P O O O O B P", "tags": "1000110101101101010001000110101111010011010010111001100011011011001000101211222212112122121222211111122121122121211221122221211112122112111222121111111111111111111111", "positions_angstrom": [[9.765, 3.115, 13.772], [0.661, 9.747, 8.141], [6.392, 0.08, 5.876], [7.056, 6.276, 7.766], [0.155, 0.901, 13.173], [6.608, 4.701, 9.832], [3.548, 4.322, 8.388], [1.326, 9.052, 12.396], [1.014, 5.761, 5.518], [2.279, 8.585, 10.007], [1.595, 7.297, 15.916], [2.032, 4.522, 5.817], [5.823, 6.636, 11.59], [6.939, 9.379, 9.872], [0.21, 8.219, 6.023], [8.59, 2.39, 9.477], [8.786, 9.761, 6.866], [3.477, 5.272, 9.698], [6.623, 9.384, 8.29], [3.448, 2.837, 9.035], [7.683, 5.137, 8.697], [0.212, 6.251, 16.019], [4.848, 4.446, 7.418], [6.923, 8.059, 5.94], [3.56, 4.6, 5.165], [10.37, 6.145, 9.53], [5.477, 4.184, 12.044], [0.083, 6.417, 7.929], [1.691, 9.951, 9.364], [8.781, 2.547, 7.89], [7.714, 8.142, 10.638], [2.626, 3.797, 11.789], [1.5, 7.877, 11.243], [2.284, 6.522, 11.727], [0.452, 0.403, 5.762], [2.493, 1.097, 12.281], [10.4, 6.648, 6.319], [6.131, 1.59, 6.443], [0.903, 4.991, 10.087], [7.937, 5.062, 12.236], [1.228, 3.154, 5.368], [2.99, 2.55, 12.772], [7.602, 1.926, 7.002], [0.953, 1.858, 6.329], [3.98, 6.396, 15.116], [5.069, 4.354, 5.812], [8.839, 5.736, 9.673], [5.659, 9.272, 10.933], [6.509, 2.064, 11.32], [2.431, 1.623, 6.938], [10.278, 2.245, 7.383], [1.166, 0.177, 12.117], [7.999, 1.623, 10.743], [3.51, 1.493, 8.131], [5.62, 2.829, 5.491], [5.017, 1.381, 7.597], [3.149, 6.999, 16.463], [6.583, 5.227, 11.389], [8.871, 6.285, 5.833], [2.336, 5.117, 10.867], [0.836, 0.252, 10.515], [7.275, 6.494, 6.174], [8.97, 1.872, 11.948], [6.489, 8.087, 11.758], [2.263, 4.556, 7.429], [8.531, 4.134, 7.758], [7.846, 0.151, 10.191], [10.399, 9.663, 6.695], [6.222, 5.468, 5.419], [3.064, 0.186, 8.94], [0.108, 7.405, 10.543], [7.186, 9.444, 6.755], [5.938, 6.533, 16.561], [4.024, 10.144, 23.823], [3.952, 1.197, 20.01], [9.279, 7.043, 19.351], [9.261, 2.497, 21.821], [7.521, 7.704, 23.777], [7.527, 10.147, 23.825], [5.772, 3.745, 23.405], [7.599, 3.859, 17.914], [7.523, 1.086, 22.3], [1.997, 7.658, 18.541], [7.5, 0.892, 20.205], [4.022, 2.451, 23.772], [0.792, 8.855, 17.633], [4.027, 6.331, 22.299], [9.274, 10.467, 22.011], [5.426, 8.964, 19.433], [4.021, 4.894, 23.831], [8.45, 1.36, 15.976], [2.267, 2.491, 21.82], [0.527, 4.891, 23.835], [9.269, 7.745, 21.82], [5.776, 10.468, 22.008], [6.062, 4.956, 18.663], [7.348, 0.005, 17.981], [3.343, 4.032, 19.604], [4.471, 3.91, 17.946], [0.802, 3.806, 19.235], [0.582, 1.103, 20.018], [5.776, 8.996, 23.397], [5.77, 2.494, 21.817], [9.251, 0.489, 19.29], [7.522, 4.896, 23.835], [5.712, 0.332, 19.353], [7.604, 6.532, 20.268], [0.517, 2.449, 23.776], [9.271, 3.746, 23.41], [5.853, 7.087, 19.578], [5.775, 5.215, 22.015], [9.981, 0.099, 17.339], [7.524, 6.334, 22.305], [4.046, 6.48, 20.171], [6.307, 10.082, 14.87], [2.278, 8.993, 23.398], [0.528, 6.328, 22.303], [6.594, 0.797, 16.412], [6.884, 2.877, 13.731], [2.283, 7.74, 21.813], [7.516, 2.453, 23.778], [4.031, 7.702, 23.771], [9.275, 5.219, 22.023], [2.283, 5.891, 19.49], [4.024, 1.082, 22.298], [8.388, 4.566, 14.14], [2.369, 10.064, 17.26], [4.967, 4.3, 15.968], [10.058, 7.128, 17.27], [0.532, 7.699, 23.77], [6.338, 5.605, 14.279], [2.275, 5.213, 22.013], [9.275, 8.998, 23.403], [2.843, 2.619, 17.535], [9.183, 4.904, 18.806], [0.525, 10.14, 23.828], [1.666, 3.097, 15.988], [2.245, 2.285, 19.683], [6.035, 2.439, 17.766], [2.272, 10.465, 22.009], [0.523, 1.081, 22.302], [2.273, 3.745, 23.405], [6.861, 8.384, 13.299], [5.776, 7.744, 21.813], [7.947, 4.293, 16.128], [9.704, 1.103, 16.409], [6.83, 8.874, 14.58], [9.979, 3.77, 18.982], [9.208, 2.618, 18.658], [4.735, 0.085, 17.335], [9.933, 8.996, 19.219], [3.956, 8.38, 16.762], [0.448, 6.341, 20.18], [7.42, 8.153, 15.635], [0.872, 4.836, 16.432], [7.005, 7.448, 16.718], [3.677, 9.705, 17.136], [0.272, 1.833, 16.034], [4.6, 2.153, 12.934], [5.936, 2.809, 12.571], [9.744, 6.008, 14.768], [2.518, 2.945, 14.256], [7.436, 7.483, 18.0], [3.303, 5.735, 17.54], [9.804, 1.995, 13.013], [5.353, 5.668, 15.387]]}, "structure_after_r2SCAN": {"cell_angstrom": [10.5, 10.5, 29.0], "elements": "O O O O O O Si O O O O Si O Si O O O O O O Si Si O O O Si O O Si Si O O Si O O O Si Si O O O Si O Si O Si O O O O O Si Si Si O O Si Si O Si O Si O Si O O O Si O O O Si O O O Hf O O O Hf Hf Hf O O O Hf Hf O O O O O O O O O O O Hf O O Hf O Hf O Hf O O Hf Hf O O Hf O O Hf Hf Hf O O O O O Hf Hf Hf O O O O O O Hf O O O Hf Hf O O Hf Hf O O O B B B O O O O O O O B B O O P O O O O B P", "tags": "1000110101101101010001000110101111010011010010111001100011011011001000101211222212112122121222211111122121122121211221122221211112122112111222121111111111111111111111", "positions_angstrom": [[9.687, 2.834, 13.942], [0.661, 9.747, 8.141], [6.392, 0.08, 5.876], [7.056, 6.276, 7.766], [-0.07, 0.687, 13.052], [6.568, 4.585, 9.723], [3.548, 4.322, 8.388], [1.266, 8.958, 12.367], [1.014, 5.761, 5.518], [2.283, 8.546, 9.994], [1.205, 6.701, 15.663], [2.032, 4.522, 5.817], [5.703, 6.469, 11.428], [6.969, 9.283, 9.868], [0.21, 8.219, 6.023], [8.536, 2.277, 9.445], [8.786, 9.761, 6.866], [3.459, 5.262, 9.698], [6.623, 9.384, 8.29], [3.448, 2.837, 9.035], [7.683, 5.137, 8.697], [-0.143, 5.745, 15.897], [4.848, 4.446, 7.418], [6.923, 8.059, 5.94], [3.56, 4.6, 5.165], [10.355, 6.102, 9.515], [5.329, 3.963, 11.848], [0.083, 6.417, 7.929], [1.7, 9.915, 9.35], [8.781, 2.547, 7.89], [7.671, 7.941, 10.5], [2.545, 3.722, 11.735], [1.49, 7.812, 11.215], [2.255, 6.46, 11.705], [0.452, 0.403, 5.762], [2.312, 1.007, 12.191], [10.4, 6.648, 6.319], [6.131, 1.59, 6.443], [0.882, 4.94, 10.047], [7.752, 4.842, 12.163], [1.228, 3.154, 5.368], [2.837, 2.438, 12.688], [7.602, 1.926, 7.002], [0.953, 1.858, 6.329], [3.603, 5.931, 15.059], [5.069, 4.354, 5.812], [8.83, 5.683, 9.693], [5.703, 9.156, 10.938], [6.392, 1.836, 11.173], [2.431, 1.623, 6.938], [10.278, 2.245, 7.383], [1.027, 0.05, 12.053], [7.959, 1.508, 10.714], [3.51, 1.493, 8.131], [5.62, 2.829, 5.491], [5.017, 1.381, 7.597], [2.657, 6.452, 16.493], [6.436, 5.044, 11.286], [8.871, 6.285, 5.833], [2.301, 5.064, 10.847], [0.741, 0.146, 10.455], [7.275, 6.494, 6.174], [8.844, 1.965, 11.937], [6.474, 7.861, 11.652], [2.263, 4.556, 7.429], [8.531, 4.134, 7.758], [7.958, -0.021, 10.284], [10.399, 9.663, 6.695], [6.222, 5.468, 5.419], [3.064, 0.186, 8.94], [0.099, 7.365, 10.507], [7.186, 9.444, 6.755], [5.564, 6.096, 16.498], [3.633, 9.266, 23.539], [3.559, 0.34, 19.781], [8.897, 6.316, 19.224], [8.87, 1.619, 21.537], [7.13, 6.826, 23.493], [7.136, 9.268, 23.541], [5.381, 2.867, 23.121], [7.208, 3.241, 17.712], [7.132, 0.208, 22.016], [1.788, 6.782, 18.055], [7.093, 0.09, 19.967], [3.631, 1.573, 23.488], [0.429, 8.239, 17.642], [3.636, 5.453, 22.015], [8.883, 9.589, 21.727], [5.008, 8.107, 19.12], [3.63, 4.016, 23.547], [8.117, 0.612, 15.719], [1.876, 1.613, 21.536], [0.136, 4.013, 23.551], [8.878, 6.867, 21.536], [5.385, 9.59, 21.724], [5.609, 4.235, 18.384], [6.967, -0.716, 17.771], [2.993, 3.15, 19.262], [4.042, 3.148, 17.5], [0.442, 3.018, 19.004], [0.198, 0.314, 19.752], [5.385, 8.118, 23.113], [5.378, 1.616, 21.533], [8.836, -0.201, 19.063], [7.131, 4.018, 23.551], [5.311, -0.536, 19.168], [7.198, 5.643, 20.004], [0.126, 1.571, 23.492], [8.88, 2.868, 23.126], [5.451, 6.222, 19.318], [5.384, 4.337, 21.731], [9.581, -0.69, 17.116], [7.133, 5.456, 22.021], [3.635, 5.621, 19.897], [5.868, 9.398, 14.695], [1.886, 8.115, 23.114], [0.136, 5.45, 22.018], [6.244, 0.115, 16.224], [6.705, 2.602, 13.564], [1.892, 6.862, 21.529], [7.125, 1.575, 23.494], [3.64, 6.824, 23.487], [8.884, 4.341, 21.739], [1.919, 4.97, 19.173], [3.632, 0.204, 22.014], [8.065, 4.275, 14.079], [2.026, 9.498, 17.552], [4.747, 3.825, 15.692], [9.732, 6.546, 17.193], [0.141, 6.821, 23.485], [6.021, 5.338, 14.177], [1.884, 4.335, 21.728], [8.884, 8.12, 23.119], [2.372, 2.001, 17.064], [8.842, 4.174, 18.62], [0.134, 9.262, 23.544], [1.047, 2.556, 15.638], [1.888, 1.412, 19.352], [5.714, 1.818, 17.334], [1.881, 9.587, 21.725], [0.132, 0.203, 22.018], [1.882, 2.867, 23.121], [6.971, 7.971, 13.173], [5.385, 6.866, 21.529], [7.634, 3.852, 15.992], [9.362, 0.32, 16.166], [6.624, 8.312, 14.459], [9.611, 3.023, 18.756], [8.815, 1.888, 18.416], [4.37, -0.51, 17.211], [9.62, 8.304, 19.143], [3.482, 7.89, 16.54], [0.142, 5.608, 19.878], [7.163, 7.607, 15.543], [0.359, 4.266, 16.319], [6.716, 6.909, 16.62], [3.282, 9.125, 17.108], [-0.025, 0.982, 15.812], [4.431, 1.97, 12.786], [5.772, 2.592, 12.396], [9.38, 5.666, 14.636], [2.275, 2.753, 14.146], [7.194, 6.85, 17.88], [2.943, 4.94, 17.267], [9.654, 1.835, 13.02], [4.985, 5.275, 15.264]]}, "run_times": ["melt and quench of 2 cells with the learned potential PET-MAD, 64 runs (166 atoms): 1,981 to 5,864 s each on 4 vCPUs (AMD EPYC, Intel Xeon).", "r²SCAN relaxation, 127 runs (166 atoms): 99 to 917 s each on 16 vCPUs (AMD EPYC, Intel Xeon).", "HSE06 single point, 4 runs (166 atoms): 399 to 1,049 s each on 16 vCPUs (AMD EPYC, Intel Xeon)."]}